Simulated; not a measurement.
{"formula": "PdV2Te6", "space_group": "C2/m", "property": "one free layer's structure and bands, and the energy to peel it off the crystal", "method": {"name": "r²SCAN+rVV10", "program": "dft", "known_error": "Layers with moments or a Hubbard U are all but untested against measurement, and in our tests of r²SCAN+rVV10 on others its exfoliation energies lay within the wide scatter of measurements for three crystals and 35% under the one measurement for a fourth, and of gapless layers only graphene has been compared, whose work function it put 0.3 eV too low."}, "notes": ["Energies are for each Å² that the layer has in the crystal.", "The layer's values leave out spin–orbit coupling.", "The free layer keeps the order of spins that it has within the crystal, and no other was tried.", "r²SCAN can give a metal moments that the real one lacks, so the layer's may be false, and so may the bands that it has with them.", "The shortest contact between the crystal's layers is Te–Te.", "The layer was relaxed with about 14 Å of vacuum between its images, keeping its symmetry, and wasn't tested for distortions or unstable vibrations. Its cell is converged to about 0.3% by its stress, with any steps made between relaxations in fixed cells.", "The space group and the ground state are the bulk crystal's, as are the sizes of the errors in the later notes, though their warnings about the method hold for the layer too.", "The remaining notes are on the crystal's structure and ground state.", "r²SCAN+rVV10 can give a metal moments that are too large, or that the real one lacks, and can choose the wrong order."], "caution": "Some of these results are doubtful; see the notes after them.", "values": {"exfoliation_energy_meV_per_Å2": 24.5, "exfoliation_energy_meV_per_atom": 105, "exfoliation_energy_without_relaxing_the_layer_meV_per_Å2": 30.3, "layer_band_gap_eV": 0.0, "layer_states_at_fermi_level_per_eV_per_atom": 0.42, "layer_work_function_eV": 5.05, "layer_magnetic_order": "antiferromagnetic", "layer_thickness_between_outermost_nuclei_Å": 3.68, "layer_strain_when_freed_percent": {"least": -4.2, "greatest": -2.7}, "layer_spacing_in_the_crystal_Å": 6.07, "shortest_contact_between_layers_Å": 3.71}, "structure": {"free_layer": {"layer_group_in_its_standard_setting": "c2/m11", "cell": {"a": 3.672, "b": 19.552, "gamma": 90.0}, "columns": ["element", "x", "y", "height_Å", "moment_within_its_sphere_μB"], "atoms": [["Pd", 0.0, 0.0, 0.0, 0.0], ["Pd", 0.5, 0.5, 0.0, 0.0], ["V", 0.0, 0.6795, -0.022, 1.63], ["V", 0.5, 0.1795, -0.022, -1.63], ["V", 0.0, 0.3205, 0.022, -1.63], ["V", 0.5, 0.8205, 0.022, 1.63], ["Te", 0.0, 0.2223, -1.842, 0.13], ["Te", 0.5, 0.7223, -1.842, -0.13], ["Te", 0.0, 0.5615, -1.529, -0.04], ["Te", 0.5, 0.0615, -1.529, 0.04], ["Te", 0.0, 0.8871, -1.523, -0.1], ["Te", 0.5, 0.3871, -1.523, 0.1], ["Te", 0.0, 0.1129, 1.523, 0.1], ["Te", 0.5, 0.6129, 1.523, -0.1], ["Te", 0.0, 0.4385, 1.529, 0.04], ["Te", 0.5, 0.9385, 1.529, -0.04], ["Te", 0.0, 0.7777, 1.842, -0.13], ["Te", 0.5, 0.2777, 1.842, 0.13]], "relaxed_in": "r²SCAN+rVV10"}, "bulk_crystal": {"cell": {"a": 13.954, "b": 3.832, "c": 8.969, "beta": 102.98}, "sites": [["Pd", "2a", 0, 0, 0], ["V", "4i", 0.3142, 0, 0.6375], ["Te", "4i", 0.0416, 0, 0.3099], ["Te", "4i", 0.3204, 0, 0.3452], ["Te", "4i", 0.361, 0, 0.9504]], "relaxed_in": "r²SCAN+rVV10", "starting_structure": "a calculated one from the Alexandria database"}}, "ground_state": {"method": "r²SCAN+rVV10", "program": "dft", "energy_above_hull_meV_per_atom": 70, "magnetic_order": "antiferromagnetic"}, "notes_on_the_results": {"notes": ["The cell given is the layer's magnetic one, with 2 times the area of its chemical cell.", "The layer's energy falls unusually far as it relaxes. That may mean that its electrons have settled in another state than the crystal's, and then its values are false."]}, "run_times": {"this_property": ["r²SCAN+rVV10 single point, 11 runs (18 atoms, spin-polarised): from 39 s (45 k-points, cell with vacuum) to 4.1 min (495 k-points) on 16 vCPUs (AMD EPYC), summing to 33 min.", "r²SCAN+rVV10 relaxation in a fixed cell, 6 runs (18 atoms, 45 k-points, spin-polarised, cell with vacuum): from 51 s (4 steps) to 2.0 min (5 steps) on 16 vCPUs (AMD EPYC), summing to 8.5 min.", "r²SCAN+rVV10 single point with band energies (18 atoms, 45 k-points, bands at 69 k-points, spin-polarised, cell with vacuum): 2.1 min on 16 vCPUs (AMD EPYC).", "Together these used 12 vCPU-hours."]}}